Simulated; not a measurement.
{"formula": "RbHoTe2", "space_group": "R-3m", "property": "refractive index and optical absorption", "method": {"name": "r²SCAN+rVV10 by independent particles, moved to HSE06's gap, without excitons, local fields, phonons or spin–orbit coupling", "program": "our DFT code", "known_error": "We have no test with 4f electrons held in the core, and in our tests on 54 other crystals with direct gaps over 1.2 eV, it missed the refractive index measured below the gap by 3% on average."}, "notes": ["If p, d or f levels of Te form a band edge, spin–orbit coupling mixes them, which can brighten a weak or forbidden transition, though not one that parity forbids. The 4f electrons of Ho are held in the core, so every transition from or to them is missing, and the real crystal can absorb light below these onsets.", "The onsets share the error of HSE06's gap. In our tests on six semiconductors with 4f electrons in the core, HSE06's gap was narrower than the measured one, mostly an edge of absorption, by 0.35 eV on average and by up to 0.6.", "The remaining notes are on the crystal's structure and ground state.", "Ho is calculated as trivalent, with its 4f electrons held in the core, so their moment and levels are left out. Its PAW file is pslibrary's, regenerated with an added f projector that was set by agreement with VASP.", "The gap in r²SCAN+rVV10 is typically 20 to 30% too narrow, by our tests.", "With spin–orbit coupling a gap in r²SCAN+rVV10 is usually too narrow, so it needn't be nearer the real one than the gap without.", "The ground state's values with spin–orbit coupling are our DFT code's without it, plus the changes that VASP finds in r²SCAN, since our DFT code can't add it with our PAW files that hold 4f electrons in the core."], "caution": "Some of these results are doubtful; see the notes after them.", "structure": {"cell": {"a": 4.459, "c": 25.293}, "sites": [["Rb", "3a", 0, 0, 0], ["Ho", "3b", 0, 0, 0.5], ["Te", "6c", 0, 0, 0.2336]], "relaxed_in": "r²SCAN+rVV10", "starting_structure": "a calculated one, made by putting other elements into a structure from the Materials Project or the Crystallography Open Database and relaxing it with the learned potential PET-OMat"}, "values": {"refractive_index_at_long_wavelengths": 2.46, "electronic_permittivity": 6.06, "refractive_index_at_589_nm": 2.73, "refractive_index_at_589_nm_by_polarisation": {"across c": 2.81, "along c": 2.56}, "birefringence_at_long_wavelengths": 0.147, "birefringence_at_589_nm": 0.256, "abbe_number": null, "onset_of_direct_absorption_at_1_per_μm_eV": 2.97, "onset_above_band_gap_eV": 1.01, "onset_of_direct_absorption_at_10_per_μm_eV": 3.03, "direct_absorption_at_589_nm_per_μm": 0, "efficiency_of_an_ideal_solar_cell_0.5_μm_thick_by_direct_absorption_percent": 3.0}, "ground_state": {"method": "r²SCAN+rVV10", "program": "our DFT code", "energy_above_hull_meV_per_atom": 0, "magnetic_order_without_4f_moments": "none"}, "notes_on_the_results": {"notes": ["Every transition is moved up by 0.43 eV, which makes the least direct gap 2.94 eV, as in HSE06. The band gap in HSE06 is 1.96 eV, and without phonons nothing is absorbed between the two.", "The transition across r²SCAN+rVV10's least direct gap, at Γ, is weak: its Kane energy 2|p|²/m is 0.29 eV, as a mean over polarisations (0.43 across c and 0.00 along c). That is summed over the 2 transitions within about 0.03 eV of the lowest. The first transition at that point whose mean Kane energy is 1 eV or more lies 0.13 eV higher. But absorption is strong just above that gap, so the transition across the least direct gap doesn't describe the edge.", "The polarisations' onsets lie close together: their spread, from where one reaches 1 per μm to where all do, is 0.02 eV.", "Up to 10 eV, the mean ε₂, smoothed by 0.1 eV, has peaks of 11 at 3.3 eV, 8.9 at 5.5 eV, 8.9 at 6.5 eV and 4.2 at 8.2 eV.", "The mean index rises by 0.3039 from 656 to 486 nm, for an Abbe number of 5.7, which doesn't count, since with phonons the crystal would absorb some of that light across its indirect gap.", "Sunlight (AM1.5G) offers 15.6 mA/cm² above the band gap of 1.96 eV, of which a film 500 nm thick on a mirror, with no reflection at its front, absorbs 2.1 by direct transitions. With only the radiative loss of a perfect absorber with that gap, a film's efficiency would be 3.0%. With so indirect a gap a real film also absorbs with a phonon's help, as silicon does, and could be far more efficient.", "Spin–orbit coupling, which is left out, narrows the least direct gap by an estimated 0.36 eV, and may move the onsets by as much. A solar cell's efficiency could be far from this one.", "The remaining notes are on the crystal's structure and ground state.", "An estimate puts this formula's other structure higher. It rests on a stored DFT result in our DFT code's r²SCAN, shifted by a fit to the scale of our DFT code's r²SCAN+rVV10. Only the shift depends on a structure that a learned potential relaxed.", "The ground state's band edges weren't searched for again with spin–orbit coupling, so its gap with that may be too wide."]}, "run_times": {"this_property": ["Our DFT code, HSE06 single point with band energies (4 atoms, 64 k-points, bands at 2 k-points): 38 s on 16 vCPUs (Intel Xeon).", "Our DFT code, r²SCAN+rVV10 single point with independent-particle optics (4 atoms, 196 k-points, 57 bands, k·p interpolation between the k-points): 44 s on 4 vCPUs (Intel Xeon).", "Our DFT code, r²SCAN+rVV10 single point with independent-particle optics (4 atoms, 196 k-points, 1 k-point for the optics, 16 empty bands): 18 s on 4 vCPUs (Intel Xeon).", "Together these used 14 vCPU-minutes."]}}